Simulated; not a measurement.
{"formula": "Mg2HfZr9", "space_group": "P4/mmm", "property": "electric field gradients and quadrupole couplings", "method": {"name": "r²SCAN", "program": "dft", "known_error": "In our tests on 74 crystals, 83 quadrupole couplings of various elements lay typically 10% from the measured ones, and within 25% four times in five, though small ones can be far off."}, "notes": ["The gradients are for atoms at rest. Vzz is the tensor's principal value of largest size. A coupling is the size of eQVzz/h, for the isotope's tabulated quadrupole moment Q (Stone, IAEA, INDC(NDS)-0833, 2021). A site's number counts its element's sites in the structure's order.", "Spin–orbit coupling is left out, which can move the gradients at and beside Hf. In our tests it moved some heavy elements' by next to nothing, and Bi's in Bi₂Se₃ by over half."], "caution": "Some of these results are doubtful; see the notes after them.", "structure": {"cell": {"a": 4.508, "c": 13.435}, "sites": [["Mg", "2g", 0, 0, 0.3343], ["Hf", "1a", 0, 0, 0], ["Zr", "1c", 0.5, 0.5, 0], ["Zr", "2e", 0, 0.5, 0.5], ["Zr", "2h", 0.5, 0.5, 0.3378], ["Zr", "4i", 0, 0.5, 0.1655]], "relaxed_in": "r²SCAN", "starting_structure": "a calculated one from the Alexandria database"}, "values": {"sites": {"Mg": {"Vzz_1e21_V_per_m2": 0.24, "asymmetry": 0.0, "Vzz_axis": "along c", "isotope": "25Mg", "quadrupole_coupling_size_MHz": 1.15, "highest_NQR_line_MHz": 0.345}, "Hf": {"Vzz_1e21_V_per_m2": -7.24, "asymmetry": 0.0, "isotope": "177Hf", "quadrupole_coupling_size_MHz": 590, "highest_NQR_line_MHz": 126}, "Zr1": {"Vzz_1e21_V_per_m2": 2.1, "asymmetry": 0.0, "isotope": "91Zr", "quadrupole_coupling_size_MHz": 8.94, "highest_NQR_line_MHz": 2.68}, "Zr2": {"Vzz_1e21_V_per_m2": 1.56, "asymmetry": 0.91, "isotope": "91Zr", "quadrupole_coupling_size_MHz": 6.63, "highest_NQR_line_MHz": 1.78}, "Zr3": {"Vzz_1e21_V_per_m2": 1.6, "asymmetry": 0.0, "isotope": "91Zr", "quadrupole_coupling_size_MHz": 6.82, "highest_NQR_line_MHz": 2.05}, "Zr4": {"Vzz_1e21_V_per_m2": 1.52, "asymmetry": 0.01, "isotope": "91Zr", "quadrupole_coupling_size_MHz": 6.45, "highest_NQR_line_MHz": 1.94}}}, "ground_state": {"method": "r²SCAN", "program": "dft", "energy_above_hull_meV_per_atom": 58, "magnetic_order": "none"}, "notes_on_the_results": {"notes": ["At Hf, Zr1, Zr2, Zr3 and Zr4, a coarser mesh of k-points may change the gradient by up to a quarter, or by 0.04 × 10²¹ V/m² where it is small.", "Where the asymmetry is near 1, Vzz's sign and axis say little."]}, "run_times": {"this_property": ["r²SCAN single point with electric field gradients (12 atoms, 726 k-points): 16 s on 16 vCPUs (AMD EPYC).", "r²SCAN single point with electric field gradients (12 atoms, 324 k-points): 26 s on 4 vCPUs (AMD EPYC).", "Together these used 6.0 vCPU-minutes."]}}